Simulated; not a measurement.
{"material": "amorphous Ge₂₅As₁₄Te₃₃Se₂₈", "nominal_atomic_percent": {"As": 14.0, "Ge": 25.0, "Se": 28.0, "Te": 33.0}, "how_its_cells_were_made": "A learned potential (a NEP) cooled 6 melts of about 100 atoms (starting temperature 1200 K) at 0.7 K/ps, under 0.3 GPa, and another, PET-MAD, annealed them. VASP, in r²SCAN+rVV10 without spin, then relaxed each glass's atoms and volume at 0 K. The melts were cooled under a load, which was chosen to bring six trial glasses near their measured densities. So fast a quench leaves more disorder than a real glass has, and the composition may really crystallise or unmix.", "cell": "Number 1 of 6. One cell's values scatter about the glass's.", "atoms_in_the_cell": {"As": 14, "Ge": 25, "Se": 28, "Te": 33}, "structure": {"method": "A learned potential's quench, last relaxed in r²SCAN+rVV10 by our DFT code.", "cubic_cell_side_angstrom": 14.89, "positions_angstrom": {"As": [[7.52, 10.69, 0.59], [11.92, 13.36, 2.95], [0.14, 5.42, 1.53], [9.5, 13.44, 3.53], [1.76, 11.24, 3.96], [11.59, 14.83, 8.61], [10.24, 0.82, 0.77], [3.21, 3.28, 6.32], [9.31, 7.42, 9.35], [12.75, 6.42, 1.36], [12.34, 0.76, 2.07], [7.06, 6.61, 8.7], [10.35, 5.15, 9.31], [12.75, 7.14, 3.81]], "Ge": [[3.63, 12.84, 3.92], [13.81, 13.79, 8.22], [8.53, 0.52, 8.94], [8.5, 9.94, 5.81], [8.84, 2.81, 11.44], [6.08, 4.28, 5.0], [14.0, 5.43, 7.91], [2.71, 4.6, 14.2], [12.9, 13.21, 14.41], [4.78, 13.33, 0.41], [0.28, 12.75, 11.46], [6.84, 14.69, 10.64], [6.74, 1.4, 2.23], [1.21, 14.49, 6.14], [14.84, 9.1, 1.83], [7.87, 8.68, 12.96], [5.09, 4.47, 1.2], [9.91, 13.87, 5.9], [7.43, 11.59, 7.43], [5.07, 10.19, 5.48], [8.22, 4.48, 8.26], [5.99, 6.34, 10.9], [0.04, 3.29, 5.34], [12.92, 1.15, 12.1], [4.07, 13.41, 11.49]], "Se": [[11.46, 14.31, 12.84], [6.26, 12.51, 11.53], [0.77, 1.18, 4.42], [0.94, 0.17, 8.43], [0.61, 5.68, 14.03], [5.91, 8.64, 11.6], [3.46, 14.38, 13.59], [4.49, 6.16, 14.51], [2.96, 3.37, 1.35], [7.1, 2.64, 9.31], [11.2, 0.92, 6.44], [3.49, 13.87, 6.06], [7.84, 0.88, 12.52], [6.65, 8.46, 5.33], [7.49, 8.23, 0.36], [4.81, 4.98, 6.9], [13.44, 12.17, 9.97], [1.9, 4.69, 4.87], [3.4, 14.35, 2.13], [1.36, 7.27, 2.44], [5.78, 11.85, 3.93], [6.59, 2.91, 0.23], [2.94, 9.35, 4.92], [14.15, 14.78, 0.73], [14.89, 3.23, 7.73], [13.28, 8.4, 0.16], [5.2, 10.94, 7.79], [11.37, 12.09, 0.94]], "Te": [[7.22, 14.01, 0.84], [12.93, 3.28, 13.64], [10.24, 8.03, 6.52], [4.41, 0.52, 9.88], [3.49, 5.53, 10.59], [7.39, 14.19, 6.69], [8.55, 4.01, 5.74], [3.43, 3.25, 12.07], [9.56, 10.72, 3.57], [0.36, 8.21, 10.59], [14.53, 9.32, 8.2], [9.02, 10.95, 13.22], [12.03, 2.19, 9.9], [1.44, 11.16, 1.34], [13.27, 9.74, 3.75], [4.81, 2.1, 4.44], [0.53, 0.41, 11.92], [0.64, 7.18, 6.73], [7.38, 5.04, 12.77], [5.9, 6.02, 3.09], [14.3, 11.29, 13.4], [10.93, 11.83, 7.32], [10.12, 7.15, 3.86], [13.64, 5.96, 10.46], [12.79, 3.89, 4.15], [11.58, 5.01, 6.93], [9.11, 11.67, 9.42], [9.31, 1.85, 3.02], [9.5, 6.81, 12.04], [10.29, 3.11, 14.32], [2.43, 11.62, 10.58], [14.39, 12.53, 6.0], [4.94, 10.77, 0.01]]}}, "density": {"method": "The volume that VASP's r²SCAN+rVV10 gave after the learned potential's quench.", "known_error": "It was about 4% under the measured density in 32 chalcogenide glasses and films.", "g_per_cm3": 4.67}, "thermal_conductivity": {"method": "Calculated by the harmonic theory of Allen and Feldman, in r²SCAN+rVV10 without spin, by our plane-wave PAW DFT code. That relaxed the cell's atoms again at its volume, to 0.003 eV/Å, and found its force constants by perturbation theory, at 300 eV and Γ. They were interpolated to 4×4×4 wavevectors, with the long-ranged forces of the Born charges. A mode's diffusivity sums its couplings to the others by the heat flux, and we gave that sum's delta function a Gaussian's standard deviation of 0.36 meV, which is four spacings of the lower half of the modes. The modes have Bose–Einstein statistics, and the structure is frozen at every temperature. Anharmonicity, the long free paths of sound waves, any electrons' heat and a film's interfaces are left out.", "known_error": "It usually reads low, and it failed its check on changes. For about 35 chalcogenide glasses and films at room temperature, it gave a median of about 0.75 of the measured value, and 0.6 to 1.15 for eight in ten. Most bulk selenides read about 0.7, as did Ge₂Sb₂Te₅, the best-measured film, while one laboratory's films and two Te-rich glasses mostly read high. It followed the changes among bulk Ge–Ga–Se glasses, but among like tellurides it did worse than assuming none. Other temperatures are unchecked, and many such glasses soften or crystallise below 600 K.", "at_300_k_w_per_m_k": 0.126, "along_x_y_and_z_at_300_k_w_per_m_k": [0.132, 0.106, 0.14], "by_temperature_w_per_m_k": {"100 K": 0.116, "150 K": 0.122, "200 K": 0.124, "250 K": 0.125, "300 K": 0.126, "400 K": 0.127, "500 K": 0.127, "600 K": 0.127}}, "dielectric_response": {"method": "Perturbation theory in r²SCAN+rVV10 by our DFT code, on one shifted k-point, with the ions' part from the harmonic modes at Γ. One soft mode can dominate that part in a cell.", "known_error": "These weren't checked against measurements, and defect levels in a quenched cell's gap can inflate them. In 99 chalcogenide cells the electronic constant was a median 6% above that of a method in VASP, and the static one 9%. In this cell, the program warned that the k-points may be too few for this response.", "electronic_dielectric_constant": 10.0, "static_dielectric_constant": 16.1, "mean_born_charges_e": {"As": 0.84, "Ge": 2.22, "Se": -1.55, "Te": -0.72}}, "run_times": ["r²SCAN+rVV10 relaxation, perturbation theory with a field and Allen–Feldman sums in our DFT code (100 atoms): 2,680 s on 16 vCPUs (AMD EPYC)."]}